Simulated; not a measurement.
{"formula": "La2NiPdSi4", "space_group": "Amm2", "property": "electric field gradients and quadrupole couplings", "method": {"name": "r²SCAN", "program": "our DFT code", "known_error": "In our tests on 74 crystals, 83 quadrupole couplings of various elements lay typically 10% from the measured ones, and within 25% four times in five, though small ones can be far off."}, "notes": ["The gradients are for atoms at rest. Vzz is the tensor's principal value of largest size. A coupling is the size of eQVzz/h, for the isotope's tabulated quadrupole moment Q (Stone, IAEA, INDC(NDS)-0833, 2021). A site's number counts its element's sites in the structure's order.", "The gradient at Pd is what is left of large parts that cancel. In our repeats of gradients over 0.3 × 10²¹ V/m² that passed our other checks, our DFT code's and VASP's sizes differed by over a quarter at 3 of 36 sites of Pd and 12 of 55 of Pt.", "The gradient at Ni is less sure than the known error says. In our repeats of gradients over 0.3 × 10²¹ V/m² that passed our other checks, our DFT code's and VASP's sizes differed by over a quarter at 17 of 48 sites of Ni and 12 of 44 of Ir, against 4% of all others."], "caution": "Some of these results are doubtful; see the notes after them.", "values": {"sites": {"La1": {"Vzz_1e21_V_per_m2": 4.3, "asymmetry": 0.72, "Vzz_axis": "along c", "isotope": "139La", "quadrupole_coupling_size_MHz": 21.4, "highest_NQR_line_MHz": 4.34}, "La2": {"Vzz_1e21_V_per_m2": 4.0, "asymmetry": 0.81, "Vzz_axis": "along c", "isotope": "139La", "quadrupole_coupling_size_MHz": 19.9, "highest_NQR_line_MHz": 3.97}, "Ni": {"Vzz_1e21_V_per_m2": 2.03, "asymmetry": 0.48, "isotope": "61Ni", "quadrupole_coupling_size_MHz": 7.94, "highest_NQR_line_MHz": 4.12}, "Pd": {"Vzz_1e21_V_per_m2": 2.12, "asymmetry": 0.77, "isotope": "105Pd", "quadrupole_coupling_size_MHz": 33.8, "highest_NQR_line_MHz": 9.3}, "Si1": {"Vzz_1e21_V_per_m2": -4.09, "asymmetry": 0.05}, "Si2": {"Vzz_1e21_V_per_m2": 2.93, "asymmetry": 0.17}, "Si3": {"Vzz_1e21_V_per_m2": 2.75, "asymmetry": 0.41}, "Si4": {"Vzz_1e21_V_per_m2": -3.91, "asymmetry": 0.85}}}, "structure": {"cell": {"a": 4.157, "b": 4.284, "c": 16.921}, "sites": [["La", "2a", 0, 0, 0], ["La", "2b", 0.5, 0, 0.2121], ["Ni", "2a", 0, 0, 0.7869], ["Pd", "2b", 0.5, 0, 0.4245], ["Si", "2a", 0, 0, 0.3497], ["Si", "2a", 0, 0, 0.6477], ["Si", "2b", 0.5, 0, 0.5702], ["Si", "2b", 0.5, 0, 0.8505]], "relaxed_in": "r²SCAN", "starting_structure": "a calculated one from the Open Quantum Materials Database"}, "ground_state": {"method": "r²SCAN", "program": "our DFT code", "energy_above_hull_meV_per_atom": 10, "magnetic_order": "none"}, "notes_on_the_results": {"notes": ["At Ni, Pd, Si1, Si2, Si3 and Si4, a coarser mesh of k-points may change the gradient by up to a quarter, or by 0.04 × 10²¹ V/m² where it is small.", "Where the asymmetry is near 1, Vzz's sign and axis say little."]}, "run_times": {"this_property": ["Our DFT code, r²SCAN single point with electric field gradients, 2 runs (8 atoms): 17 s (1,200 k-points) and 27 s (2,700 k-points) on 16 vCPUs (AMD EPYC)."]}}